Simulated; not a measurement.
{"formula": "Ti5CuSb2", "space_group": "I4/mcm", "property": "Bader charges", "method": {"name": "r²SCAN, with Bader's analysis of the density", "program": "our DFT code", "known_error": "In our tests on over 100 crystals, our DFT code's and VASP's mean charges of an element differed by 0.01 e in the median, and by about 0.3 e at most, in perchlorates, where our DFT code's match a calculation with all the electrons."}, "notes": ["Sites are numbered by element in the order of the structure's list, and are given only where an element's atoms differ by 0.05 e or more.", "A Bader charge is not an oxidation state: in a salt it's usually smaller, and in an alloy it also counts how the atoms share the space.", "Our own script averages the atoms' charges, and gives any maximum of the density on a bond between two like atoms of a non-metal or metalloid to those atoms.", "Electrons between the atoms, as in an electride, count as an atom's unless the density has a maximum there.", "The values leave out spin–orbit coupling."], "caution": "The crystal's structure or ground state is in some doubt; see the notes after the results.", "structure": {"cell": {"a": 10.418, "c": 5.123}, "sites": [["Ti", "4b", 0, 0.5, 0.25], ["Ti", "16k", 0.0735, 0.2135, 0], ["Cu", "4a", 0, 0, 0.25], ["Sb", "8h", 0.1641, 0.6641, 0]], "relaxed_in": "r²SCAN", "starting_structure": "a calculated one from the Materials Project"}, "values": {"mean_charges_e": {"Ti": 0.99, "Cu": -1.44, "Sb": -1.76}, "charges_of_unlike_sites_e": {"Ti1": 0.79, "Ti2": 1.04}, "mean_basin_volumes_Å3": {"Ti": 12.7, "Cu": 18.8, "Sb": 28.4}}, "ground_state": {"method": "r²SCAN", "program": "our DFT code", "energy_above_hull_meV_per_atom": 17, "magnetic_order": "antiferromagnetic"}, "notes_on_the_results": {"notes": ["The remaining notes are on the crystal's structure and ground state.", "DFT often gives a metal weak moments that the real one lacks, so this one's may not be real."]}, "run_times": {"this_property": ["Our DFT code, r²SCAN single point with Bader charges (32 atoms, 160 k-points, spin-polarised): 89 s on 16 vCPUs (AMD EPYC)."]}}